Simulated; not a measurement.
{"formula": "Ag7CuF12", "space_group": "P-1", "property": "relaxed structure and formation energy", "method": {"name": "r²SCAN+U (U = 3 eV on Cu)", "program": "dft", "known_error": "On oxides, oxysalts and halides of mono- and divalent Cu in our tests, each left out of the fit of its elements' energies, it missed measured formation enthalpies by 0.02 eV per atom on average. Its competing phases and elements may have used any of our builds. Put on one zero, their energies agreed within 0.13 meV per atom in nine of ten, but about one magnetic run in fifty ended in another state."}, "notes": ["A learned potential took the relaxation's first steps, and DFT finished it. No distortion of lower symmetry was looked for, except any that an order of spins or orbitals brings, so the crystal may be unstable against one.", "The hull is built from a list of measured and predicted phases of these elements, in the same method. Most of those were relaxed by a learned potential and then loosely by DFT, which in a few left the potential's cell as it was.", "The energies of the metals with a U, and of O₂, F₂ and Cl₂, each have a shift that is fitted to measured formation enthalpies.", "A label such as Ag1 counts that element's sites, in the structure's order.", "The formation energy is relative to fcc Ag, Cu's fitted energy and F₂'s fitted energy.", "Our list of phases has no other structure of this formula, so none was compared.", "r²SCAN+U can choose the wrong magnetic order, or give one to a crystal that really has none.", "Where Cu is beyond divalent, the gap and the moments can be false: r²SCAN with a U gave both to LaCuO₃, whose films are paramagnetic metals (Wang et al., arXiv:2504.07369, 2025).", "With a U, an order of the d orbitals can distort a crystal far more than it really does."], "caution": "Some of these results are doubtful; see the notes after them.", "structure": {"cell": {"a": 6.325, "b": 6.643, "c": 7.226, "alpha": 80.1, "beta": 80.74, "gamma": 72.13}, "sites": [["Ag", "1a", 0, 0, 0], ["Ag", "2i", 0.0078, 0.241, 0.5035], ["Ag", "2i", 0.4786, 0.2862, 0.7039], ["Ag", "2i", 0.4906, 0.2144, 0.2281], ["Cu", "1c", 0, 0.5, 0], ["F", "2i", 0.0866, 0.2348, 0.8001], ["F", "2i", 0.1059, 0.268, 0.1844], ["F", "2i", 0.2979, 0.4522, 0.4693], ["F", "2i", 0.3017, 0.5086, 0.9032], ["F", "2i", 0.3076, 0.9254, 0.4868], ["F", "2i", 0.3316, 0.8756, 0.0695]], "relaxed_in": "r²SCAN+U (U = 3 eV on Cu)", "before_relaxation": {"source": "a calculated one from the Alexandria database", "space_group": "R-3", "cell": {"a": 12.707, "c": 6.558}, "sites": [["Ag", "3a", 0, 0, 0], ["Ag", "18f", 0.0207, 0.4424, 0.1782], ["Cu", "3b", 0, 0, 0.5], ["F", "18f", 0.0196, 0.4237, 0.7007], ["F", "18f", 0.039, 0.8981, 0.3232]]}}, "values": {"formation_energy_eV_per_atom": -1.337, "energy_above_hull_meV_per_atom": 26, "band_gap_eV": 0.18, "gap_is_direct": true, "least_direct_gap_eV": 0.18, "density_g_per_cm3": 6.15, "volume_Å3_per_atom": 14.14, "magnetic_order": "ferrimagnetic", "kind_of_order_is_decided_in_this_method": false, "net_moment_μB_per_formula_unit": 0.0, "dimensions_of_bonding": 3, "is_polar": false, "nearest_neighbours_Å": {"Cu–F": 1.88, "Ag–F": 2.08}, "neighbours": {"Ag1 and Ag3": "6 F (4 at 2.08 to 2.17 and 2 at 2.58 to 2.69 Å)", "Ag2": "6 F at 2.27 to 2.59 Å [AgF₆ octahedron, uneven bonds, angles 74 to 111°]", "Ag4": "6 F at 2.34 to 2.82 Å [1 more F at 2.94 Å]", "Cu": "6 F (2 at 1.88, 2 at 1.94 and 2 at 2.35 Å) [CuF₆ octahedron, uneven bonds, angles 82 to 98°]", "F1": "3 Ag (1 at 2.08, 1 at 2.27 and 1 at 2.58 Å) and 1 Cu at 2.35 Å", "F2": "1 Cu at 1.88 Å and 3 Ag (1 at 2.28, 1 at 2.41 and 1 at 2.69 Å)", "F3": "5 Ag at 2.15 to 2.60 Å", "F4": "1 Cu at 1.94 Å and 2 Ag at 2.17 and 2.55 Å", "F5": "5 Ag at 2.15 to 2.82 Å", "F6": "3 Ag (1 at 2.11, 1 at 2.12 and 1 at 2.34 Å)"}, "shortest_distances_of_other_pairs_Å": {"Ag–Ag": 3.23, "Ag–Cu": 3.32}, "lowest_mixture_of_other_formulas": [{"formula": "Ag3F4", "space_group": "I-42d", "share_of_atoms": 0.35, "formation_energy_eV_per_atom": -1.253, "structure_is_by_analogy": true}, {"formula": "Ag2CuF4", "space_group": "P2_1/c", "share_of_atoms": 0.35, "formation_energy_eV_per_atom": -1.491, "structure_is_from": "our own calculations"}, {"formula": "AgF2", "space_group": "Pbca", "share_of_atoms": 0.3, "formation_energy_eV_per_atom": -1.342, "structure_is_from": "the Materials Project"}], "energy_above_that_mixture_meV_per_atom": 26}, "notes_on_the_results": {"notes": ["The crystal's relaxation moved far from the starting structure.", "The crystal's relaxation began in space group R-3 with 20 atoms in the primitive cell, and didn't keep that symmetry.", "Through its 6 F, each Ag shares a face with 0 to 1 Ag, edges with 0 to 5 Ag and 0 to 2 Cu, and corners with 7 to 12 Ag (Ag–F–Ag 80 to 155°) and 0 to 2 Cu. Through its 6 F, Cu shares edges with 4 Ag, and corners with 8 Ag.", "The magnetic order is undecided, since the lowest states are too close to rank with confidence.", "Occupations of the d shells' natural orbitals, out of 1 for each spin, with U = 3 eV on Cu: Cu, majority 1.00, 0.99 × 4 and minority 1.00 × 2, 0.99 × 2, 0.24.", "The electrons with a U may settle in several states, and this is the lowest that a search found in this cell. The orbitals with a U have less symmetry than the starting structure, and the atoms were free to follow.", "The band gap is direct, at the zone-boundary point k = (0, 0, 0.5). Both edges of the gap belong to the spin of the positive moments. Here k is in the reciprocal axes of the conventional cell.", "The crystal has moments on Ag, which has no U, and in our tests on such compounds so narrow a gap in r²SCAN+U was typically a seventh of HSE06's."]}, "run_times": {"relaxation_and_ground_state": ["The learned potential PET-MAD, first guess at the structure, which DFT may not use (20 atoms): 22 s on 4 vCPUs (Intel Xeon).", "r²SCAN+U single point, 6 runs (20 atoms, 32 k-points, spin-polarised): 20 to 51 s each on 4 vCPUs (AMD EPYC), summing to 4.1 min.", "r²SCAN+U single point, 47 runs: from 9 s (20 atoms, 3×3×3 k-mesh, spin-polarised, light settings) to 2.8 min (40 atoms, 192 k-points, spin-polarised) on 16 vCPUs, summing to 33 min.", "r²SCAN+U search for the lowest filling of the orbitals, 2 runs (20 atoms, spin-polarised, light settings): 27 s (12 k-points) and 17 min (3×3×3 k-mesh) on 4 vCPUs (AMD EPYC).", "r²SCAN+U relaxation, unconverged (20 atoms, 135 k-points, spin-polarised, 30 steps): 5.5 min on 16 vCPUs (AMD EPYC).", "r²SCAN+U relaxation, 3 runs (spin-polarised): from 53 s (20 atoms, 168 k-points, 2 steps) to 3.1 min (40 atoms, 40 k-points, 11 steps) on 16 vCPUs (AMD EPYC), summing to 6.5 min.", "r²SCAN+U single point, stopped by an error, 3 runs (20 atoms, 32 k-points, spin-polarised): 34 s to 2.8 min each on 16 vCPUs (AMD EPYC), summing to 4.0 min.", "r²SCAN+U single point with band energies, 3 runs (20 atoms, 168 k-points, spin-polarised): from 39 s (bands at 31 k-points) to 60 s (bands at 246 k-points) on 16 vCPUs (AMD EPYC), summing to 2.4 min.", "Together these used 15 vCPU-hours."]}}